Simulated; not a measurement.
{"formula": "KLi2As", "space_group": "Pmmn", "property": "Seebeck coefficient against doping and temperature", "of": {"carriers": "holes"}, "method": {"name": "Boltzmann equation at a constant relaxation time, on r²SCAN's bands with spin–orbit coupling", "program": "The DFT code and BoltzTraP2 26.3.1", "known_error": "In our only tests with gaps over 1 eV in r²SCAN, on three oxides and TiCoSb, whose gaps reach 2.2 eV, it fell short of all 14 measured coefficients, typically by a third."}, "notes": ["BoltzTraP2 interpolated the bands from 212 k-points that symmetry leaves distinct, and misses further points near the edges by about 1 meV.", "Each mass is that of one parabolic band with as many holes and the same conductivity or Seebeck coefficient.", "While one sign of carrier conducts, the coefficient depends on how the relaxation time changes with energy, and not on its length. The second set of values has scattering in proportion to the density of states, which in doped crystals missed measurements by more, nearly always falling short, and sometimes had the wrong sign.", "The highest power factor is sought among the dopings of 10¹⁷ to 10²¹ per cm³ that give the coefficient the carriers' own sign, and leave the Fermi level within 0.5 eV of the gap.", "Doping only moves the Fermi level in the static crystal's bands, which is crude at 10²¹ per cm³. Phonon drag and polarons are left out, and whether the crystal can be so doped or so heated isn't calculated.", "The remaining notes are on the crystal's structure and ground state.", "The gap in r²SCAN is typically 20 to 30% too narrow, by our tests."], "caution": "Some of these results are doubtful; see the notes after them.", "values": {"net_doping_per_cm3": [1e+18, 1e+19, 1e+20, 1e+21], "seebeck_coefficient_microvolt_per_K": {"300 K": [527, 330, 147, 22], "600 K": [604, 406, 211, 57], "900 K": [647, 453, 258, 95]}, "seebeck_coefficient_with_scattering_by_density_of_states_microvolt_per_K": {"300 K": [469, 277, 118, -31], "600 K": [564, 367, 178, -9], "900 K": [573, 408, 212, 21]}, "seebeck_coefficient_by_axis_microvolt_per_K": {"a": {"300 K": [527, 330, 147, 21], "600 K": [604, 406, 211, 51], "900 K": [647, 450, 254, 85]}, "b": {"300 K": [530, 334, 149, 20], "600 K": [604, 406, 211, 69], "900 K": [650, 461, 266, 122]}, "c": {"300 K": [457, 260, 70, 224], "600 K": [575, 380, 213, 240], "900 K": [553, 557, 385, 247]}}, "conductivity_over_relaxation_time_1e18_per_ohm_m_s": {"300 K": [0.049, 0.49, 4.6, 29], "600 K": [0.043, 0.43, 4.1, 27], "900 K": [0.036, 0.36, 3.5, 24]}, "conductivity_over_relaxation_time_by_axis_1e18_per_ohm_m_s": {"a": {"300 K": [0.12, 1.2, 11, 72], "600 K": [0.1, 1.0, 9.8, 64], "900 K": [0.086, 0.85, 8.2, 56]}, "b": {"300 K": [0.029, 0.29, 2.8, 16], "600 K": [0.026, 0.26, 2.5, 16], "900 K": [0.022, 0.22, 2.1, 16]}, "c": {"300 K": [0.0015, 0.014, 0.084, 0.44], "600 K": [0.00077, 0.0075, 0.061, 0.88], "900 K": [0.00086, 0.0077, 0.075, 1.1]}}, "undoped_seebeck_coefficient_microvolt_per_K": {"600 K": -342, "900 K": -262}, "undoped_seebeck_coefficient_with_scattering_by_density_of_states_microvolt_per_K": {"600 K": -938, "900 K": -640}, "undoped_seebeck_coefficient_by_axis_microvolt_per_K": {"a": {"600 K": 353, "900 K": 253}, "b": {"600 K": -663, "900 K": -473}, "c": {"600 K": -1094, "900 K": -772}}, "undoped_conductivity_over_relaxation_time_1e18_per_ohm_m_s": {"600 K": 4.7e-05, "900 K": 0.0039}, "undoped_conductivity_over_relaxation_time_by_axis_1e18_per_ohm_m_s": {"a": {"600 K": 5.8e-05, "900 K": 0.0046}, "b": {"600 K": 4.8e-05, "900 K": 0.0041}, "c": {"600 K": 3.3e-05, "900 K": 0.003}}, "undoped_carriers_of_each_sign_per_cm3": {"600 K": 350000000000000.0, "900 K": 3.2e+16}, "fermi_level_below_the_valence_band_top_eV": {"300 K": [-0.09, -0.03, 0.05, 0.27], "600 K": [-0.24, -0.12, 0.01, 0.24], "900 K": [-0.42, -0.24, -0.05, 0.21]}, "conductivity_mass_in_electron_masses": {"300 K": [0.58, 0.58, 0.61, 0.96], "600 K": [0.66, 0.66, 0.69, 1.0], "900 K": [0.78, 0.78, 0.81, 1.2]}, "seebeck_mass_in_electron_masses": {"300 K": [1.3, 1.3, 1.3, 0.73], "600 K": [1.2, 1.2, 1.1, 0.96], "900 K": [1.1, 1.1, 1.1, 1.1]}, "highest_power_factor_over_relaxation_time_1e10_W_per_m_K2_s": {"300 K": 10, "600 K": 19, "900 K": 28}, "doping_at_that_power_factor_per_cm3": {"300 K": 9e+19, "600 K": 2e+20, "900 K": 3e+20}, "seebeck_coefficient_at_that_power_factor_microvolt_per_K": {"300 K": 156, "600 K": 171, "900 K": 172}, "gap_of_these_bands_eV": 1.19}, "structure": {"origin_choice": 2, "cell": {"a": 4.444, "b": 6.676, "c": 6.271}, "sites": [["K", "2a", 0.25, 0.25, 0.0989], ["Li", "4e", 0.25, 0.0546, 0.596], ["As", "2b", 0.25, 0.75, 0.3385]], "relaxed_in": "r²SCAN", "starting_structure": "a calculated one from the Materials Project"}, "ground_state": {"method": "r²SCAN", "program": "dft", "energy_above_hull_meV_per_atom": 0, "magnetic_order": "none"}, "notes_on_the_results": {"notes": ["The bands have a gap of 1.19 eV, against a gap of 1.20 eV without spin–orbit coupling.", "Within 0.3 eV of their top, the valence bands have maxima at Γ (one valley).", "At 900 K and light doping, the undoped crystal's own electrons and holes shrink the second set's values, which then hang on the gap.", "The undoped values hang on the gap, and the coefficient above all on the assumption that electrons and holes have the same relaxation time. At 600 and 900 K they hold only for a perfect crystal, since a real one's defects can outnumber so few carriers. At 600 K the coefficient can be tens of μV/K off, since the sums count no state over 18 kT from the Fermi level. At 300 K the gap is too wide for the sums to give them.", "The values without an axis are for grains of all orientations side by side. It can conduct under 5% as well along c as it does at best, so the coefficient there is of little use, and a few carriers of the other sign can set it."]}, "run_times": {"this_property": ["r²SCAN+SOC single point with band energies, 3 runs (8 atoms, 48 k-points): from 6 s (bands at 48 k-points) to 23 s (bands at 99 k-points) on 16 vCPUs (Intel Xeon), summing to 47 s.", "r²SCAN+SOC single point with band energies (8 atoms, 48 k-points, bands at 4 k-points): 14 s on 4 vCPUs (Intel Xeon).", "BoltzTraP2, band interpolation and Boltzmann transport (8 atoms, 6 bands, 212 irreducible k-points): 7 s on 4 vCPUs (AMD EPYC).", "BoltzTraP2, band interpolation and search for valleys (8 atoms, 6 bands, 212 irreducible k-points): 5 s on 4 vCPUs (AMD EPYC).", "Together these used 14 vCPU-minutes."]}}